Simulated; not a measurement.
{"formula": "Ca5As3", "space_group": "P6_3/mcm", "property": "vacancy", "of": {"defect": "As vacancy", "charge": 0}, "method": {"name": "r²SCAN+rVV10 supercell, relaxed in a fixed cell", "program": "dft", "known_error": "In 25 pure metals the vacancy's energy was 0.3 eV from the measured one on average and up to 1.1 eV off; no alloy or metallic compound was checked, and of magnetic compounds only two oxides, whose O vacancies were 0.3 and 0.9 eV too high."}, "notes": ["It is in a ferromagnetic supercell of 48 atoms that repeats every 10.8 Å.", "In the compound the chemical potential of As is at most its element's, and wherever it is lower, the vacancy costs less by as much."], "caution": "The crystal's structure or ground state is in some doubt; see the notes after the results.", "structure": {"cell": {"a": 8.458, "c": 6.722}, "sites": [["Ca", "4d", "1/3", "2/3", 0], ["Ca", "6g", 0.2538, 0, 0.25], ["As", "6g", 0.6106, 0, 0.25]], "relaxed_in": "r²SCAN+rVV10", "starting_structure": "a calculated one from the Materials Project"}, "values": {"formation_energy_with_its_atom_put_in_its_element_eV": 4.26, "the_same_with_no_atom_moved_eV": 4.5, "element_as": "grey As (space group R-3m)", "change_of_net_moment_muB": -1.1}, "ground_state": {"method": "r²SCAN+rVV10", "program": "dft", "energy_above_hull_meV_per_atom": 0, "magnetic_order": "ferromagnetic", "kind_of_order_is_decided_in_this_method": false}, "notes_on_the_results": {"notes": ["Relaxing moves the nearest atoms: 7 Ca by between 0.09 Å inwards and 0.11 Å outwards.", "A learned potential (PET-OMat) gave DFT its first guess, and found no other low minimum by pushing the atoms around this vacancy.", "The remaining notes are on the crystal's structure and ground state.", "The magnetic order is undecided, since a rougher run with opposed spins, which are slight within the atomic spheres, ended near or below parallel spins and wasn't followed up. DFT often gives a metal weak moments that the real one lacks, so this one's may not be real."]}, "run_times": {"this_property": ["The learned potential PET-OMat, relaxations of a supercell with a vacancy (47 atoms, 1 defect position): 31 s on 16 vCPUs (AMD EPYC).", "r²SCAN+rVV10 relaxation in a fixed cell, 2 runs (3×3×3 k-mesh, spin-polarised): 73 s (48 atoms, 4 steps) and 7.0 min (47 atoms, 7 steps) on 16 vCPUs (AMD EPYC).", "r²SCAN+rVV10 single point, 5 runs (spin-polarised): from 6 s (16 atoms, 81 k-points) to 6.8 min (47 atoms, 112 k-points) on 16 vCPUs (AMD EPYC), summing to 15 min.", "Together these used 6.3 vCPU-hours.", "Its runs, timed or not, include those on the perfect crystal, but not any shared ones behind its element's energy."]}}